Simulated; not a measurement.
{"formula": "Re", "space_group": "P6_3/mmc", "property": "relaxed structure and ground state", "method": {"name": "PBE", "program": "dft", "in_general": "The crystal is relaxed with density functional theory in a plane-wave PAW code, using PBE, a GGA functional, with spin. DFT starts from a learned potential's guess (PET-MAD or PET-OMat) where that lies near the starting structure, and from the starting structure too where the guess goes far. A few collinear magnetic orders are tried wherever a moment survives, and the relaxation keeps the starting symmetry unless such an order lowers it. All this is at 0 K, for perfectly ordered crystals, without zero-point energy, spin–orbit coupling, a Hubbard U or long-range dispersion forces."}, "values": {"volume_Å3_per_atom": 14.95, "density_g_per_cm3": 20.68, "formation_energy_eV_per_atom": 0.0, "band_gap_eV": 0.0, "magnetic_order": "none"}, "structure": {"cell": {"a": 2.775, "c": 4.484}, "sites": [["Re", "2c", "1/3", "2/3", 0.25]], "relaxed_in": "PBE", "starting_structure": "a measured one from the Crystallography Open Database", "before_relaxation": {"space_group": "P6_3/mmc", "cell": {"a": 2.761, "c": 4.458}, "sites": [["Re", "2c", "1/3", "2/3", 0.25]]}}, "measured": ["Measured at an unlisted temperature: a = 2.761 Å and c = 4.458 Å (Wyckoff, Crystal Structures, volume 1, 1963; COD 9008512). The relaxed volume is 1.6% larger."], "notes_on_the_results": {"notes": ["Relaxed Re: space group P6_3/mmc, 2 atoms in the primitive cell, 14.95 Å³ per atom, 20.68 g/cm³", "Neighbours: Re has 12 Re (6 at 2.76 and 6 at 2.77 Å) [anticuboctahedron].", "Formation energy: 0.000 eV per atom, from hcp Re (space group P6_3/mmc).", "Magnetism: no moments. No lower state came from starting with parallel spins.", "Band gap (PBE): none, so it is a metal. The density of states at the Fermi level, averaged over about 0.1 eV, is 0.78 per eV per atom."]}, "run_times": {"this_calculation": ["PBE single point, 3 runs (2 atoms): from 1 s (2,250 k-points, light settings) to 4 s (2,250 k-points, spin-polarised, light settings) on 4 vCPUs (AMD EPYC), summing to 7 s.", "PBE relaxation, 2 runs (2 atoms): 9 s (3,564 k-points, 5 steps) and 13 s (8,640 k-points, 4 steps) on 4 vCPUs (AMD EPYC).", "PBE single point with band energies (2 atoms, 1,764 k-points, bands at 502 k-points): 3 s on 4 vCPUs (AMD EPYC).", "Together these used 2.1 vCPU-minutes."]}}